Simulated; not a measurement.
{"formula": "Sr3Fe3NbSi2O14", "space_group": "P321", "property": "surface energy and band edges", "of": {"face": "(1 1 -2 0)", "terminations": ["2 Sr, with 2 O at 0.30 Å beneath it as cut", "Fe, with 2 O at 0.63 Å beneath it as cut"]}, "method": {"name": "r²SCAN+U (U = 2.5 eV on Fe) on a slab, with HSE06 for the band edges that are marked so", "program": "dft"}, "notes": ["The cut breaks 10.8 Sr–O (2.50 to 2.94 Å) and 5.4 Fe–O (1.87 to 1.91 Å) bonds per nm², for the two new faces together.", "The slab's two sides differ, so its energy and stress are their means, and any pair of numbers is in the order of the terminations.", "With a U, the d or f electrons at a face may have several states, and no other was sought.", "The slab is bare and stoichiometric. A learned potential (PET-OMat) chose its cut and starting positions, from which r²SCAN+U relaxed it, with its middle held.", "The remaining notes are on the crystal's structure and ground state.", "In our tests on oxides, the gap in r²SCAN with a U missed measured ones by 0.5 eV on average, and was about as often too wide as too narrow.", "r²SCAN+U can choose the wrong magnetic order, or give one to a crystal that really has none."], "caution": "Some of these results are doubtful; see the notes after them.", "values": {"mean_surface_energy_J_per_m2": null, "ionisation_energy_eV": null, "electron_affinity_eV": null}, "structure": {"cell": {"a": 8.321, "c": 5.141}, "sites": [["Sr", "3e", 0.4302, 0, 0], ["Fe", "3f", 0.7519, 0, 0.5], ["Nb", "1a", 0, 0, 0], ["Si", "2d", "1/3", "2/3", 0.4605], ["O", "2d", "1/3", "2/3", 0.7718], ["O", "6g", 0.0842, 0.2188, 0.7689], ["O", "6g", 0.1669, 0.6923, 0.3289]], "relaxed_in": "r²SCAN+U (U = 2.5 eV on Fe)", "starting_structure": "a calculated one from the Materials Cloud three-dimensional crystals database, as copied in the data set Massive Atomic Diversity", "slab": {"atoms": 115, "thickness_A": 20.8, "surface_cell": {"a": 5.14, "b": 14.41, "gamma": 90.0}}}, "ground_state": {"method": "r²SCAN+U", "program": "dft", "energy_above_hull_meV_per_atom": 13, "magnetic_order": "ferrimagnetic", "kind_of_order_is_decided_in_this_method": false}, "notes_on_the_results": {"notes": ["The slab, or the cell that it's set against, may not have kept the crystal's state of spins and orbitals, since the slab has under a quarter of that cell's gap. So its figures are unreliable, and none is given as a value.", "The remaining notes are on the crystal's structure and ground state.", "The magnetic order is undecided, since most of the net moment is that of Fe spins, alone or in chains or layers, on which the other spins' couplings largely cancel, and no order was obtained that differs only in that these alternate.", "A non-collinear magnetic order, of which none was calculated, is likely to be lower.", "In its magnetic order, a distortion shifts atoms by up to 0.02 Å, which is averaged out in the structure that is given."], "on_the_method": {"known_error": "None applies, since it gives no value."}}, "run_times": {"this_property": ["The learned potential PET-OMat, first guess at the structure, which DFT may not use (23 atoms): 16 s on 4 vCPUs (AMD EPYC).", "The learned potential PET-OMat, screening and relaxations of candidate slabs, 4 runs: from 1.7 min (at most 96 atoms, 1 face) to 7.2 min (at most 200 atoms, 4 faces) on 16 vCPUs (Intel Xeon), summing to 17 min.", "r²SCAN+U relaxation in a fixed cell, 6 runs (spin-polarised, cell with vacuum): from 94 s (46 atoms, 8 k-points, 8 steps) to 31 min (115 atoms, 24 k-points, 9 steps) on 16 vCPUs (AMD EPYC), summing to 68 min.", "r²SCAN+U relaxation in a fixed cell (115 atoms, 20 k-points, spin-polarised, cell with vacuum, 7 steps): 10 min on 32 vCPUs (AMD EPYC).", "r²SCAN+U single point, 13 runs (spin-polarised): from 20 s (23 atoms, 48 k-points) to 12 min (69 atoms, 44 k-points, cell with vacuum) on 16 vCPUs (AMD EPYC), summing to 53 min.", "r²SCAN+U single point, 4 runs (115 atoms, spin-polarised, cell with vacuum): from 14 min (42 k-points) to 18 min (44 k-points) on 32 vCPUs (AMD EPYC), summing to 66 min.", "r²SCAN+U single point with band energies, 2 runs (115 atoms, spin-polarised, cell with vacuum): 12 min (42 k-points, bands at 17 k-points) and 19 min (44 k-points, bands at 22 k-points) on 32 vCPUs (AMD EPYC).", "r²SCAN+U single point with band energies (23 atoms, 30 k-points, bands at 1 k-point, spin-polarised): 45 s on 4 vCPUs (AMD EPYC).", "HSE06 single point with band energies (23 atoms, 30 k-points, bands at 2 k-points, spin-polarised): 1.7 min on 16 vCPUs (AMD EPYC).", "HSE06 single point (69 atoms, 8 k-points, spin-polarised, cell with vacuum): 4.0 h on 32 vCPUs (AMD EPYC).", "Together these used 222 vCPU-hours.", "These runs were for 4 cuts of its faces together."]}}